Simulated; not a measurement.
{"formula": "Nb3Sn", "space_group": "Pm-3n", "property": "the elastic constants, and the bulk, shear and Young's moduli, in a hybrid", "method": {"name": "small strains in a hybrid, starting from the crystal as relaxed in HSEsol", "program": "dft", "run_in": "HSEsol", "in_general": "The crystal is strained slightly along each independent direction, in the hybrid that relaxed it and its own magnetic order. Each cell's atoms are relaxed on a coarse k-mesh, and r²SCAN's change of stress on a fine one corrects for that, except in a magnetic or correlated insulator, or where a strain nearly closes r²SCAN's gap. The moduli are Hill's means at 0 K. The DFT code relaxes the crystal and each strained cell's atoms, and gives the stresses. Our own scripts combine them and fit the constants."}, "caution": "Some of these results are doubtful; see the notes after them.", "values": {"bulk_modulus_in_GPa": null, "shear_modulus_in_GPa": null, "Young's_modulus_in_GPa": null}, "structure": {"cell": {"a": 5.244}, "sites": [["Nb", "6c", 0.25, 0, 0.5], ["Sn", "2a", 0, 0, 0]], "relaxed_in": "HSEsol", "starting_structure": "a measured one from the Crystallography Open Database"}, "notes_on_the_results": {"notes": ["There are no reliable elastic constants in HSEsol. A strained cell lies 4.2 meV per atom lower than it would if its stress were linear in the strain, so the stresses give no reliable elastic constants. That can happen where a strain lets an open shell's orbitals or spins settle into another state, or where the crystal is near an instability.", "A linear fit to the stresses all the same gives, in GPa, C₁₁ = 235, C₁₂ = 164, C₄₄ = 41.2 (atoms relaxed under strains of about 2%). Hill's mean of those gives a bulk modulus of 188 GPa and a shear modulus of 38.8 GPa. These numbers may be far off, and don't count as results."]}, "run_times": {"this_calculation": ["r²SCAN relaxation in a fixed cell for the elastic constants, 5 runs (8 atoms, 13×13×13 k-mesh, spin-polarised): from 19 s (1 step) to 6.4 min (6 steps) on 16 vCPUs, summing to 23 min.", "HSEsol relaxation in a fixed cell for the elastic constants, 6 runs (8 atoms, 54 k-points, spin-polarised): from 51 s (1 step) to 3.8 min (6 steps) on 16 vCPUs, summing to 16 min.", "r²SCAN single point for the elastic constants, 6 runs (8 atoms): from 5 s (54 k-points) to 24 s (13×13×13 k-mesh) on 4 vCPUs (Intel Xeon), summing to 68 s.", "r²SCAN single point for the elastic constants, 2 runs (8 atoms, 13×13×13 k-mesh): 16 to 20 s each on 16 vCPUs (Intel Xeon).", "HSEsol single point for the elastic constants, 2 runs (8 atoms, 5×5×5 k-mesh): 59 to 60 s each on 16 vCPUs.", "Together these used 11 vCPU-hours."]}}